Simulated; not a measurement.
{"formula": "Na3Li3HgCl8", "space_group": "R-3m", "property": "effective masses", "method": {"name": "r²SCAN without spin–orbit coupling or phonons, as the bare bands' conductivity masses, averaged over each edge's carriers at 300 K", "program": "The DFT code and BoltzTraP2 26.3.1", "known_error": "In our tests against HSE06 with spin–orbit coupling, r²SCAN's mean masses were 8% off for the electrons of 12 semiconductors and 13% off for the holes of nine, which were mostly too light."}, "notes": ["A carrier's mass is the harmonic mean over directions.", "The distance to the next band is the least at one k-point, among the states within 0.1 eV of the edge.", "Spin–orbit coupling on its heavy atoms can change the masses markedly.", "Spin–orbit coupling splits a degenerate valence top, and can make the holes' density-of-states mass lighter.", "The remaining notes are on the crystal's structure and ground state.", "The gap of a halide in r²SCAN is typically 25 to 35% too narrow, by our tests."], "structure": {"cell": {"a": 7.577, "c": 19.049}, "sites": [["Na", "9d", 0.5, 0, 0.5], ["Li", "9e", 0.5, 0, 0], ["Hg", "3a", 0, 0, 0], ["Cl", "6c", 0, 0, 0.2564], ["Cl", "18h", 0.1631, 0.8369, 0.5892]], "relaxed_in": "r²SCAN", "starting_structure": "a calculated one from the Alexandria database"}, "values": {"electron_mass_mₑ": 0.6, "electron_masses_by_direction_mₑ": {"in the ab plane": 0.55, "along c": 0.74}, "electron_density_of_states_mass_mₑ": 0.58, "effective_density_of_conduction_states_at_300_K_per_cm3": 1.1e+19, "conduction_bottom_at": "Γ", "distance_to_the_next_conduction_band_eV": 3.09, "hole_mass_mₑ": 2.5, "hole_masses_by_direction_mₑ": {"in the ab plane": 2.1, "along c": 3.6}, "hole_density_of_states_mass_mₑ": 10, "effective_density_of_valence_states_at_300_K_per_cm3": 8e+20, "valence_top_at": "Γ", "distance_to_the_next_valence_band_eV": 0.0}, "ground_state": {"method": "r²SCAN", "program": "dft", "energy_above_hull_meV_per_atom": 19, "magnetic_order": "none"}, "notes_on_the_results": {"notes": ["Two bands meet at the valence top, to within 5 meV."]}, "run_times": {"this_property": ["r²SCAN single point with band energies, 2 runs (15 atoms, 3×3×3 k-mesh): 6 s (bands at 1 k-point) and 13 s (bands at 32 k-points) on 4 vCPUs (Intel Xeon).", "r²SCAN single point with band energies, 5 runs (15 atoms, 3×3×3 k-mesh): from 7 s (bands at 320 k-points) to 31 s (bands at 251 k-points) on 16 vCPUs, summing to 73 s.", "BoltzTraP2, band interpolation and Boltzmann transport (15 atoms, 3 bands, 487 irreducible k-points): 11 s on 4 vCPUs (Intel Xeon).", "Together these used 21 vCPU-minutes."]}}